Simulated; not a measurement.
{"formula": "CdZnO2", "space_group": "P3m1", "property": "phonon spectrum", "method": {"name": "harmonic phonons by finite displacements in r²SCAN", "program": "The DFT code for the forces and phonopy 4.13 for the interpolation, with our own scripts for the force constants and sums", "known_error": "In our tests of r²SCAN on insulators without moments, the highest optical frequency at Γ, without any longitudinal shift, was typically 1.3% from the measured one (91 crystals) and the entropy at 298 K 1.2% (62), with nine in ten within about 6 and 4%, but one soft polar mode was 30% too low."}, "notes": ["The force constants are from frozen waves at 8 distinct wavevectors, on a superlattice that is at least 11 Å across.", "The LO–TO splitting is from Born charges and ε∞ found by perturbation theory with r²SCAN.", "The optical frequencies at Γ are without the shift of the longitudinal modes.", "The sums over the modes are given whether or not the crystal survives to each temperature, and leave out anharmonicity and thermal expansion.", "An instability between the calculated wavevectors could be missed, as could a weak one to a uniform strain.", "The Debye temperature is that of a Debye spectrum with the same mean frequency, and can lie far from the usual one, which rests on the sound waves.", "The dispersion's lines are in the reciprocal axes of the conventional cell, and run from Γ up to the wave that doubles the primitive cell. A point with * is interpolated, which is least sure for the lowest branches, and can make a real mode imaginary. At ζ = 0 the longitudinal modes have their shift for that direction.", "The remaining notes are on the crystal's structure and ground state.", "The gap of an oxide of Zn, Cd, In or tetravalent Sn in r²SCAN is often half the real one."], "caution": "The crystal's structure or ground state is in some doubt; see the notes after the results.", "structure": {"cell": {"a": 3.381, "c": 5.623}, "sites": [["Cd", "1a", 0, 0, 0], ["Zn", "1b", "1/3", "2/3", 0.4928], ["O", "1a", 0, 0, 0.391], ["O", "1b", "1/3", "2/3", 0.8371]], "relaxed_in": "r²SCAN", "starting_structure": "a calculated one from the Materials Project"}, "values": {"has_imaginary_modes": false, "highest_frequency_cm-1": 578, "optical_frequencies_at_gamma_cm-1": [65, 65, 229, 320, 320, 381, 396, 396, 548], "highest_longitudinal_frequency_at_gamma_cm-1": 571, "frequencies_at_zone_boundary_cm-1": {"A": [34, 34, 62, 62, 141, 182, 325, 325, 393, 393, 493, 578], "M": [50, 91, 113, 125, 200, 218, 356, 413, 431, 450, 505, 518], "L": [59, 64, 97, 112, 216, 225, 365, 413, 425, 433, 507, 524]}, "dispersion_cm-1": {"(ζ, 0, 0)": {"ζ = 0": [0, 0, 0, 65, 65, 229, 320, 371, 381, 396, 479, 548], "ζ = 1/8*": [25, 28, 65, 74, 97, 225, 327, 379, 397, 402, 487, 544], "ζ = 1/4": [41, 57, 95, 106, 150, 216, 339, 392, 415, 431, 500, 534], "ζ = 3/8*": [49, 81, 109, 123, 189, 213, 351, 406, 426, 448, 505, 523], "ζ = 1/2": [50, 91, 113, 125, 200, 218, 356, 413, 431, 450, 505, 518]}, "(ζ, ζ, 0)": {"ζ = 0": [0, 0, 0, 65, 65, 229, 320, 371, 381, 396, 479, 548], "ζ = 1/6*": [59, 65, 107, 112, 159, 213, 354, 396, 422, 436, 499, 530], "ζ = 1/4": [83, 89, 118, 139, 190, 206, 384, 413, 434, 453, 498, 517], "ζ = 1/3*": [95, 97, 116, 151, 198, 199, 403, 421, 428, 466, 494, 511], "ζ = 1/2": [50, 91, 113, 125, 200, 218, 356, 413, 431, 450, 505, 518]}, "(0, 0, ζ)": {"ζ = 0": [0, 0, 0, 65, 65, 230, 320, 320, 396, 396, 483, 571], "ζ = 1/8*": [12, 12, 44, 65, 65, 225, 321, 321, 396, 396, 485, 572], "ζ = 1/4*": [23, 23, 64, 64, 86, 213, 323, 323, 395, 395, 488, 575], "ζ = 3/8*": [31, 31, 62, 62, 122, 195, 324, 324, 393, 393, 492, 577], "ζ = 1/2": [34, 34, 62, 62, 141, 182, 325, 325, 393, 393, 493, 578]}}, "density_of_states": {"bin_width_cm-1": 40, "percent_of_modes": [1, 14, 15, 5, 5, 10, 0, 0, 4, 7, 19, 4, 10, 6, 0]}, "mean_frequency_cm-1": 282, "mean_frequency_by_element_cm-1": {"Cd": 124, "Zn": 170, "O": 416}, "debye_temperature_of_the_mean_frequency_K": 541, "widest_gap_cm-1": 90, "branch_groups": [{"branches": 6, "range_cm-1": [0, 230], "kinetic_energy_percent": {"Cd": 46, "Zn": 46}}, {"branches": 4, "range_cm-1": [320, 466], "kinetic_energy_percent": {"O": 92}}, {"branches": 2, "range_cm-1": [479, 578], "kinetic_energy_percent": {"O": 94}}], "zero_point_energy_meV_per_atom": 52.4, "vibrational_free_energy_meV_per_atom": {"50 K": 52, "100 K": 49, "200 K": 34, "298 K": 12, "600 K": -97, "1000 K": -298}, "vibrational_entropy_J_per_K_mol_atoms": {"50 K": 3.3, "100 K": 8.9, "200 K": 18.5, "298 K": 26.1, "600 K": 41.8, "1000 K": 54.2}, "isochoric_heat_capacity_J_per_K_mol_atoms": {"50 K": 5.7, "100 K": 10.5, "200 K": 17.3, "298 K": 20.7, "600 K": 23.7, "1000 K": 24.5}, "isochoric_specific_heat_at_298_K_J_per_g_K": 0.395, "mean_on_site_force_constant_N_per_m": {"Cd": 171, "Zn": 144, "O": 174}, "rms_displacement_along_one_axis_at_298_K_Å": {"Cd": 0.112, "Zn": 0.097, "O": 0.102}, "rms_displacement_along_one_axis_at_0_K_Å": {"Cd": 0.043, "Zn": 0.044, "O": 0.057}, "rms_displacement_by_axis_at_298_K_Å": {"Cd": {"c": 0.107, "perpendicular to c": 0.114}, "Zn": {"c": 0.095, "perpendicular to c": 0.098}, "O": {"c": 0.098, "perpendicular to c": 0.104}}}, "ground_state": {"method": "r²SCAN", "program": "dft", "energy_above_hull_meV_per_atom": 92, "magnetic_order": "none"}, "notes_on_the_results": {"notes": ["The zone's boundary is listed only where a wave doubles the cell. The softest mode there has 66% of its kinetic energy on Cd, 21% on Zn and 13% on O, and moves the atoms mostly perpendicular to c.", "The remaining notes are on the crystal's structure and ground state.", "Another structure of this formula, one from Alexandria in space group Pna2_1, lies 51 meV per atom below the crystal."]}, "run_times": {"this_property": ["r²SCAN single point, 9 runs (4 atoms, 864 k-points): 18 to 26 s each on 4 vCPUs (AMD EPYC), summing to 3.2 min.", "r²SCAN single point, 48 runs: from 10 s (8 atoms, 432 k-points) to 23 s (16 atoms, 216 k-points) on 16 vCPUs (AMD EPYC), summing to 13 min.", "r²SCAN DFPT permittivity and Born charges with their ground state (4 atoms, 847 k-points, further k-points of its own for the field's response): 23 s on 16 vCPUs (AMD EPYC).", "phonopy, phonon spectrum and thermal properties from given force constants (4 atoms): 2 s on 4 vCPUs (AMD EPYC).", "phonopy, phonon density of states from given force constants (4 atoms): 2 s on 4 vCPUs (AMD EPYC).", "phonopy, phonon dispersion from given force constants (4 atoms): 2 s on 4 vCPUs (AMD EPYC).", "Together these used 3.7 vCPU-hours."]}}